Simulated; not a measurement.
{"formula": "Li3CuO3", "space_group": "P4_2/mnm", "property": "refractive index and optical absorption", "method": {"name": "r²SCAN by independent particles, moved to HSE06's gap, without excitons, local fields, phonons or spin–orbit coupling", "program": "dft"}, "notes": ["The onsets share the error of HSE06's gap. In our one test on a compound with trivalent Cu, Ag or Au, the mixed-valent AgO, HSE06's gap was a few tenths of an eV narrower than the measured one, though it often overstates other metals' gaps between d levels.", "The remaining notes are on the crystal's structure and ground state.", "In our tests on oxides and fluorides of Cu or Ag that is beyond divalent, the gap in r²SCAN was typically 45 to 65% narrower than HSE06's, which may itself be too wide."], "caution": "Some of these results are doubtful; see the notes after them.", "structure": {"cell": {"a": 8.658, "c": 3.563}, "sites": [["Li", "4f", 0.167, 0.167, 0], ["Li", "8i", 0.1404, 0.603, 0], ["Cu", "4f", 0.3867, 0.3867, 0], ["O", "4g", 0.3985, 0.6015, 0], ["O", "8i", 0.1776, 0.3877, 0]], "relaxed_in": "r²SCAN", "starting_structure": "a calculated one from the Materials Project"}, "values": {"refractive_index_at_long_wavelengths": 2.1, "electronic_permittivity": 4.4, "refractive_index_at_589_nm": 2.26, "refractive_index_at_589_nm_by_polarisation": {"across c": 2.49, "along c": 1.73}, "birefringence_at_long_wavelengths": 0.591, "birefringence_at_589_nm": 0.762, "abbe_number": 7.5, "onset_of_direct_absorption_at_1_per_μm_eV": 3.17, "onset_above_band_gap_eV": 0.24, "onset_of_direct_absorption_at_10_per_μm_eV": 3.29, "direct_absorption_at_589_nm_per_μm": 0, "efficiency_of_an_ideal_solar_cell_0.5_μm_thick_by_direct_absorption_percent": 2.9}, "ground_state": {"method": "r²SCAN", "program": "dft", "energy_above_hull_meV_per_atom": 0, "magnetic_order": "none"}, "notes_on_the_results": {"notes": ["The shift to HSE06's gap, of 1.40 eV, is probably set by d or f levels. It would then be false for the other transitions, and this spectrum far from the real one.", "Every transition is moved up by 1.40 eV, which makes the least direct gap 3.08 eV, as in HSE06. The band gap in HSE06 is 2.93 eV, and without phonons nothing is absorbed between the two.", "The transition across r²SCAN's least direct gap, at A, is forbidden or nearly so: its Kane energy 2|p|²/m is under 0.01 eV. The first transition at that point whose mean Kane energy is 1 eV or more lies 1.27 eV higher.", "Some polarisation reaches 1 per μm at 3.16 eV, and at 3.25 eV all of them do, a spread of 0.09 eV. By axis, it is first reached at 3.16 eV across c and 3.25 eV along c.", "Up to 10 eV, the mean ε₂, smoothed, has peaks of 8.0 at 3.6 eV, 4.9 at 5.2 eV and 4.9 at 8.6 eV.", "Sunlight (AM1.5G) offers 2.3 mA/cm² above the band gap of 2.93 eV, of which a film 500 nm thick on a mirror, with no reflection at its front, absorbs 1.2 by direct transitions. With only the radiative loss of a perfect absorber with that gap, a film's efficiency would be 2.9%.", "If this gap lies between the filled and the empty d levels of Cu, HSE06 may overstate it, since in pyrite it sets such levels over 1 eV farther apart than GW does (Zhang and Jiang, 2021, Front. Chem. 9, 747972). The onsets would then be too high, and the index too low.", "In hindsight, the test on AgO probably shows no error of HSE06's."], "on_the_method": {"known_error": "In our test on pyrite, in which so large a shift was set by d levels, this method put the edge of absorption over 1 eV too high."}}, "run_times": {"this_property": ["HSE06 single point with band energies (28 atoms, 32 k-points, bands at 4 k-points): 35 s on 16 vCPUs (AMD EPYC).", "r²SCAN single point with independent-particle optics, 2 runs (28 atoms, 72 k-points): 18 s (1 k-point for the optics, 37 empty bands) and 5.3 min (67 empty bands) on 4 vCPUs (AMD EPYC).", "Together these used 32 vCPU-minutes."]}}